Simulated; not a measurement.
{"formula": "Ca2CuO2F2", "space_group": "I4/mmm", "property": "magnetic ground state among collinear orders", "method": {"name": "r²SCAN+U (U = 3 eV on Cu)", "program": "dft", "known_error": "It can choose the wrong order, or give one to a crystal that really has none, and on three antiferromagnets of divalent Cu in our tests, r²SCAN with a U made the strongest coupling 1.3 to 1.9 times the measured one. Its competing phases and elements may have used one too. Put on one zero, their energies agreed within 0.13 meV per atom in nine of ten, but about one magnetic run in fifty ended in another state."}, "notes": ["The moments are spins alone, and a site's is that within a sphere whose radius is about 0.4 of its atom's shortest bond.", "In our tests on ten oxides and oxychlorides of divalent Cu, the gap in r²SCAN with a U missed measured ones by 0.4 eV on average, and was from 1.0 too narrow to 0.4 too wide."], "caution": "Some of these results are doubtful; see the notes after them.", "values": {"magnetic_order": "antiferromagnetic", "kind_of_order_is_decided_in_this_method": true, "net_moment_μB_per_formula_unit": 0.0, "site_moments_μB": {"Cu": [0.56, -0.56]}, "list_of_orders": [{"order": "the ground state's order (spins opposed in all of the Cu–Cu pairs at 3.84 Å)", "energy_meV_per_magnetic_atom": -150}, {"order": "parallel spins (0.1 μB on Cu)", "energy_meV_per_magnetic_atom": 0}]}, "structure": {"cell": {"a": 3.848, "c": 11.754}, "sites": [["Ca", "4e", 0, 0, 0.3652], ["Cu", "2a", 0, 0, 0], ["O", "4c", 0, 0.5, 0], ["F", "4d", 0, 0.5, 0.25]], "relaxed_in": "r²SCAN+U (U = 3 eV on Cu)", "starting_structure": "a calculated one, made by putting other elements into a structure from the Materials Project or the Crystallography Open Database and relaxing it with the learned potential PET-OMat"}, "ground_state": {"method": "r²SCAN+U", "program": "dft", "energy_above_hull_meV_per_atom": 13}, "notes_on_the_results": {"notes": ["By their coarse meshes of k-points, the list's energies can be several meV off.", "Spins are opposed in all of the Cu–Cu pairs at 3.85 Å and in none at 5.44 Å. The spins form alternating (110) layers, 2.7 Å apart. The pairs that O bridges at over 140° are Cu–O–Cu at 3.85 Å (180°), all opposed.", "This is the lowest state found from five collinear starts. The list's distances and energies, per Cu, are from rougher runs with fewer k-points, on the structure relaxed from parallel spins. With the two compared states relaxed and with the full k-points, this state lies 157 meV per Cu below parallel spins. In the list, the state at 0 is a metal.", "The electrons with a U may settle in several states, and this is the lowest that a search found in this cell."]}}